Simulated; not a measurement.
{"formula": "CaTi2O5", "space_group": "Pbam", "property": "Seebeck coefficient against doping and temperature", "of": {"carriers": "holes"}, "method": {"name": "Boltzmann equation at a constant relaxation time, on HSE06's bands with spin–orbit coupling, as our own script fitted them to its levels and r²SCAN's", "program": "The DFT code and BoltzTraP2 26.3.1", "known_error": "In our only tests with gaps over 1 eV in r²SCAN, on three oxides and TiCoSb, whose gaps reach 2.2 eV, it fell short of all 14 measured coefficients, typically by a third. Our checks add no k-points between the lines that a note describes, so a value can occasionally be off by several times what they show, above all where many bands cross near an edge, as in a supercell."}, "notes": ["Each mass is that of one parabolic band with as many holes and the same conductivity or Seebeck coefficient.", "The values without an axis are for grains of all orientations side by side.", "While one sign of carrier conducts, the coefficient depends on how the relaxation time changes with energy, and not on its length. The second set of values has scattering in proportion to the density of states, which in doped crystals missed measurements by more, nearly always falling short, and sometimes had the wrong sign.", "The highest power factor is sought among the dopings of 10¹⁷ to 10²¹ per cm³ that give the coefficient the carriers' own sign, and leave the Fermi level within 0.5 eV of the gap.", "Doping only moves the Fermi level in the static crystal's bands, which is crude at 10²¹ per cm³. Phonon drag and polarons are left out, and whether the crystal can be so doped or so heated isn't calculated.", "The remaining notes are on the crystal's structure and ground state.", "In a wide-gap oxide of Ti, V, Nb, Ta, Mo or W, the gap in r²SCAN is typically 0 to 15% below the measured edge of absorption, by our tests."], "values": {"net_doping_per_cm3": [1e+18, 1e+19, 1e+20, 1e+21], "seebeck_coefficient_microvolt_per_K": {"300 K": [728, 530, 334, 159], "600 K": [812, 614, 416, 222], "900 K": [850, 651, 453, 256]}, "seebeck_coefficient_with_scattering_by_density_of_states_microvolt_per_K": {"300 K": [655, 457, 260, 87], "600 K": [759, 561, 363, 176], "900 K": [817, 619, 421, 228]}, "seebeck_coefficient_by_axis_microvolt_per_K": {"a": {"300 K": [822, 624, 424, 215], "600 K": [858, 660, 461, 260], "900 K": [882, 684, 485, 286]}, "b": {"300 K": [null, null, null, null], "600 K": [null, null, null, null], "900 K": [null, null, null, null]}, "c": {"300 K": [700, 502, 306, 130], "600 K": [789, 591, 393, 200], "900 K": [830, 631, 433, 236]}}, "conductivity_over_relaxation_time_1e18_per_ohm_m_s": {"300 K": [0.012, 0.12, 1.2, null], "600 K": [0.0079, 0.079, null, null], "900 K": [null, null, null, null]}, "conductivity_over_relaxation_time_by_axis_1e18_per_ohm_m_s": {"a": {"300 K": [0.0021, 0.021, 0.22, 2.6], "600 K": [0.0024, 0.024, 0.24, 2.4], "900 K": [0.0022, 0.022, 0.22, 2.2]}, "b": {"300 K": [null, null, null, null], "600 K": [null, null, null, null], "900 K": [null, null, null, null]}, "c": {"300 K": [0.016, 0.16, 1.6, 12], "600 K": [0.0086, 0.086, 0.85, 7.5], "900 K": [0.0059, 0.059, 0.59, 5.5]}}, "fermi_level_below_the_valence_band_top_eV": {"300 K": [-0.16, -0.1, -0.04, 0.04], "600 K": [-0.38, -0.26, -0.14, -0.01], "900 K": [-0.62, -0.44, -0.26, -0.08]}, "conductivity_mass_in_electron_masses": {"300 K": [2.4, 2.4, 2.4, null], "600 K": [3.6, 3.6, null, null], "900 K": [null, null, null, null]}, "seebeck_mass_in_electron_masses": {"300 K": [6.2, 6.2, 6.2, 6.7], "600 K": [5.9, 5.9, 5.9, 5.8], "900 K": [5.3, 5.3, 5.2, 5.1]}, "highest_power_factor_over_relaxation_time_1e10_W_per_m_K2_s": {"300 K": null, "600 K": null, "900 K": null}, "doping_at_that_power_factor_per_cm3": {"300 K": null, "600 K": null, "900 K": null}, "seebeck_coefficient_at_that_power_factor_microvolt_per_K": {"300 K": null, "600 K": null, "900 K": null}, "gap_of_these_bands_eV": 4.29}, "structure": {"cell": {"a": 7.559, "b": 8.531, "c": 5.854}, "sites": [["Ca", "4g", 0.1362, 0.3353, 0], ["Ti", "4e", 0, 0, 0.2407], ["Ti", "4h", 0.1152, 0.6424, 0.5], ["O", "4f", 0, 0.5, 0.2871], ["O", "4g", 0.1566, 0.0564, 0], ["O", "4h", 0.1585, 0.0742, 0.5], ["O", "8i", 0.1046, 0.7946, 0.2606]], "relaxed_in": "r²SCAN", "starting_structure": "a guess, made by putting other elements into another crystal's structure, and relaxing or resizing it with learned potentials"}, "ground_state": {"method": "r²SCAN", "program": "dft", "energy_above_hull_meV_per_atom": 0, "magnetic_order": "none"}, "notes_on_the_results": {"notes": ["The bands are r²SCAN's, corrected by a fit to HSE06's own levels at 36 k-points. Near the edges the fit misses a point that is left out of it by about 5 meV, on average.", "The bands have a gap of 4.29 eV, against a gap of 3.10 eV in r²SCAN with spin–orbit coupling.", "Within 0.3 eV of their top, the valence bands have maxima at the zone-boundary point k = (0, 0.5, 0) (one valley, shared by 2 bands), at a point near k = (0, 0, 0.2) (2 valleys, 0.03 eV lower), at the zone-boundary point k = (0, 0, 0.5) (one valley, 0.18 eV lower), at the zone-boundary point k = (0.5, 0, 0.5) (one valley, 0.23 eV lower) and further off at other points. Here k is in the reciprocal axes of the conventional cell. Valleys with a barrier of under 15 meV between them count as one. Where two bands cross, the interpolation can make the crossing look like a valley.", "The sums count the calculated bands' states within 1.2 eV of the band edges, with BoltzTraP2's limit on the Fermi function's argument (fd._FD_XMAX) set to 60. For the second set, our script finds the mean squared velocity at each energy in bins of 0.005 meV, on up to eight randomly shifted k-meshes.", "BoltzTraP2 interpolated the bands from 343 k-points that symmetry leaves distinct, and misses further points near the edges by about 2 meV. The crystal's lattice planes lie up to 8.5 Å apart, so each k-point near a band edge was put on a line of 12 across the zone, at right angles to those planes. As a check, the sums were repeated with lines of half as many, and with a Fourier series that is smoother from one line to the next, each time with other random shifts. That changes the given tables of Seebeck coefficients and conductivities by 5% or less, with a coefficient's size taken as at least 86 μV/K and at most 500. Any that it changes by over 5%, or doesn't give, is null, as is an axis's coefficient wherever its conductivity is. So is any mass or power factor that rests on one, or itself changes by over 10%, or whose best doping isn't settled."]}, "run_times": {"this_property": ["r²SCAN+SOC single point with band energies, 5 runs (32 atoms, 24 k-points): from 24 s (bands at 6 k-points) to 70 s (bands at 56 k-points) on 16 vCPUs (AMD EPYC), summing to 4.0 min.", "Gaussian-process model of a hybrid's correction to the bands, 3 runs: 2 s each on 4 vCPUs (AMD EPYC), summing to 6 s.", "HSE06+SOC single point with band energies, 5 runs (32 atoms, 12 k-points, bands at 6 k-points, light settings): 90 s to 1.8 min each on 32 vCPUs (AMD EPYC), summing to 8.2 min.", "r²SCAN+SOC single point with band energies, 4 runs (32 atoms, 24 k-points): from 94 s to 3.5 min (both of those: bands at 57 k-points) on 16 vCPUs (Intel Xeon), summing to 9.2 min.", "BoltzTraP2, band interpolation and Boltzmann transport, 3 runs (32 atoms, 31 bands): from 38 s to 45 s (both of those: 343 irreducible k-points) on 4 vCPUs (AMD EPYC), summing to 2.1 min.", "BoltzTraP2, band interpolation and search for valleys (32 atoms, 31 bands, 123 irreducible k-points): 2 s on 4 vCPUs (AMD EPYC).", "Together these used 8.1 vCPU-hours."]}}